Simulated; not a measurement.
{"title": "Diffusion of Ga through Ni₂Al₃, by Al vacancies", "series": ["Ga in intermetallic compounds, on a host atom's site", "Guests in Ni₂Al₃, on the Al site"], "method": "Plane-wave PAW DFT in our DFT code, in a neutral periodic cell of the ideal crystal, of fixed size, at 0 K, with no zero-point energy or spin–orbit coupling. The learned potential PET-MAD-S 1.6 proposed starting structures, and gives none of the values. r²SCAN relaxed them with quicker settings: a 2×2×2 k-mesh, a smearing of 0.2 eV, coarser grids, larger cores for a host's late metals, and plane waves that fade out around 390 eV. r²SCAN's energies are single points at those structures, on a 6×6×6 mesh (interpolated from a coarser one) with that cutoff at 510 eV and a search for lower electronic and magnetic states, and are extrapolated from a smearing of 0.1 eV to none. PBEsol, RPBE and optB86b-vdW gave single points on the coarse mesh, with spin only where r²SCAN has moments and with those structures stretched to each one's own lattice, and take r²SCAN's correction for the mesh.", "search": "The potential found 20 forms and tried 64 paths between them. r²SCAN then made 17 relaxations, screened the saddles that could matter by single points, and made 7 climbing-image elastic bands, from bent starts. No saddle's vibrations were calculated. The search allows one vacancy, within 5.2 Å of the guest, and at most one host atom on a wrong site, so it leaves out clusters of vacancies. This is diffusion through the perfect lattice, while in a real film grain boundaries are often much faster.", "definitions": "The migration barrier is the highest saddle of the lowest path found on which the guest can travel without end, over the defect's lowest form. The pair has to travel as a whole, so the vacancy must also get round the guest, or leave it and come back. A binding energy is positive where the two attract. The activation energies are the highest saddle over the lone guest on its site, with and without the cost of making the vacancy, and hold at low temperature while few guests are paired. But where a vacancy costs less than the binding energy, most guests on these sites are paired in equilibrium, so the one with equilibrium vacancies counts from the pair, and equals the migration barrier. Clusters aren't allowed for. A guest that prefers another sort of site has to pay that difference too. A removed host atom goes to a reservoir at either of two limits. Each is where the host meets that pure element (face-centred cubic Ni; face-centred cubic Al) or, if that comes first, where the other element's vacancies cost nothing. Each method has its own limits, which are named as in r²SCAN. These are outer bounds, which ignore antisites, the host's other compounds and any that the guest would form. A relaxation volume is by how much the defect would swell the crystal at a fixed shape (which the bulk modulus also assumes), and directions are on the conventional cell's three axes.", "known_errors": "Against measurements, the main method's activation energies with equilibrium vacancies, taken at a pure element's chemical potential or midway between the two and not at these records' narrower limits, were 51% off on average (2.25 eV, and at worst 101% too high, for Mo in MoSi₂) for 10 cases in TiC, ZrC, NbC, NiAl, MoSi₂, TiSi₂, CoSi₂ and TiN, and 9 were too high. That misses our mark for the values. The other functionals erred alike. The cell's size and the search's limits explain a part. The rest, which wasn't tested, is probably that real samples are off stoichiometry, and diffuse by clusters of defects or along boundaries. So diffusion in a real film may be many decades faster. The barrier wasn't checked apart from the other terms. In tests, a final mesh 1.6 times as dense moved 9 barriers by 0.01 eV on average (0.4% of their size, and 0.03 eV at most), and 21 vacancies' formation energies by 0.03 eV on average (1.4% of their size, and 0.13 eV at most). Cells of twice the size moved 14 barriers by 0.09 eV on average (3.0% of their size, and 0.39 eV at most), and 12 vacancies' formation energies by 0.07 eV on average (2.3% of their size, and 0.29 eV at most). VASP in our DFT code's place moved 7 barriers by 0.01 eV on average (0.3% of their size, and 0.02 eV at most), and 4 vacancies' formation energies by 0.01 eV on average (0.3% of their size, and 0.02 eV at most). The search can miss a lower path or form. Of 53 routes that a test searched again, twice as hard and with other potentials, 4 ended with a saddle or a resting form over 0.1 eV lower, and 2 with one that much higher, by up to 23% of the barrier. Binding energies are less sure in proportion. The denser mesh moved 7 of them by 0.03 eV on average (9% of their size, and 0.06 eV at most), and the larger cells moved 10 by 0.04 eV (10%, and 0.14 eV at most).", "doubts": ["Some of these results are doubtful; see the notes after them."], "host": {"name": "Ni₂Al₃", "structure": "Ni₂Al₃ type", "space_group": "P-3m1 (164)", "r²SCAN lattice constants, Å": [4.005, 4.005, 4.869], "r²SCAN bulk modulus, GPa": 145, "supercell": "90 sites, at least 11.96 Å from their images", "formation energy, eV per atom": {"r²SCAN": -0.64, "PBEsol": -0.62, "RPBE": -0.6, "optB86b-vdW": -0.62}, "r²SCAN mean Bader charges, e": {"Ni": -2.75, "Al": 1.83}, "r²SCAN chemical potentials, in eV from the pure elements'": {"Ni-rich": {"Ni": 0.0, "Al": -1.06}, "Al-rich": {"Ni": -1.6, "Al": 0.0}}}, "values": {"migration barrier, eV": {"r²SCAN": 0.82, "PBEsol": 0.63, "RPBE": 0.72, "optB86b-vdW": 0.64}, "vacancy's formation energy, eV": {"against pure Al": {"r²SCAN": 3.22, "PBEsol": 3.15, "RPBE": 2.77, "optB86b-vdW": 2.96}, "Ni-rich": {"r²SCAN": 2.15, "PBEsol": 2.12, "RPBE": 1.78, "optB86b-vdW": 1.93}, "Al-rich": {"r²SCAN": 3.22, "PBEsol": 3.15, "RPBE": 2.77, "optB86b-vdW": 2.96}}, "activation energy with equilibrium vacancies, eV": {"Ni-rich": {"r²SCAN": 2.88, "PBEsol": 2.67, "RPBE": 2.42, "optB86b-vdW": 2.5}, "Al-rich": {"r²SCAN": 3.95, "PBEsol": 3.71, "RPBE": 3.41, "optB86b-vdW": 3.53}}, "binding energy of the lowest pair, eV": {"r²SCAN": 0.09, "PBEsol": 0.08, "RPBE": 0.08, "optB86b-vdW": 0.07}, "activation energy at a fixed concentration of vacancies, eV": {"r²SCAN": 0.73, "PBEsol": 0.56, "RPBE": 0.64, "optB86b-vdW": 0.57}, "the path's highest hop that moves the guest": {"in which": "the guest moves 2.42 Å", "its top over the lowest pair, eV": {"r²SCAN": 0.61, "PBEsol": 0.47, "RPBE": 0.46, "optB86b-vdW": 0.43}}, "directions": "That barrier is for travel within the (0 0 1) plane or any equivalent. A vacancy that goes further than 5.2 Å from the guest wasn't tried, and might open more directions at that barrier.", "migration barrier in all three dimensions (an upper bound), eV": {"r²SCAN": 1.14, "PBEsol": 1.0, "RPBE": 1.01, "optB86b-vdW": 0.98}, "agreement": "r²SCAN, PBEsol, RPBE and optB86b-vdW put the migration barrier from 0.63 to 0.82 eV, a spread of 23% of r²SCAN's value."}, "rates": {"about": "Each is log₁₀ of a rate in s⁻¹, as ν exp(−E/kT) with that functional's energy. ν is 4.5 THz, the frequency in a sine-shaped well of the limiting hop's r²SCAN height, length and mass. That leaves out the entropy and the number of equivalent hops, which can add two or more decades, and an error of 0.1 eV is 0.75 decades at 400 °C.", "one pair's passages over the highest saddle": {"100 °C": {"r²SCAN": 1.6, "PBEsol": 4.1, "RPBE": 2.9, "optB86b-vdW": 4.0}, "400 °C": {"r²SCAN": 6.5, "PBEsol": 7.9, "RPBE": 7.3, "optB86b-vdW": 7.8}, "800 °C": {"r²SCAN": 8.8, "PBEsol": 9.7, "RPBE": 9.3, "optB86b-vdW": 9.6}}}, "the lowest form, in r²SCAN": {"form": "The guest is on a site of Al, 0.05 Å from its centre. Empty site: Al (2.8 Å from the guest).", "guest's nearest atoms' distances, Å": {"Ni": [2.42, 2.46, 2.48, 2.48, 2.58], "Al": [2.7, 2.7, 2.74, 2.89, 2.89]}, "guest's Bader charge, e": -0.03, "guest's Bader volume, Å³": 16.6, "guest's moment, μB": 0.0, "relaxation volume, Å³": -5.1, "atoms around the guest (x y z from it, Å)": "Ni 0.00 -0.01 -2.42; Ni 0.00 -0.04 2.45; Ni -1.97 1.13 -1.00; Ni 1.97 1.13 -1.00; Ni 0.00 -2.37 -1.00; Al 2.00 1.11 1.44; Al -2.00 1.11 1.44; Al 0.00 -2.34 1.43; Al -2.00 -1.19 -1.72; Al 2.00 -1.19 -1.72"}, "the highest saddle, in r²SCAN": {"on a hop in which": "an atom of Al moves 2.41 Å", "that atom's nearest atoms' distances, Å": {"Ni": [2.24, 2.24]}, "guest's nearest atoms' distances, Å": {"Ni": [2.43, 2.45, 2.5, 2.54, 2.54], "Al": [2.71, 2.72, 2.73, 2.88, 2.9, 2.91]}, "guest's Bader charge, e": -0.03, "guest's Bader volume, Å³": 16.0, "guest's moment, μB": 0.0, "relaxation volume, Å³": -2.5, "atoms around the guest (x y z from it, Å)": "Ni 0.01 -0.01 2.43; Ni 0.02 -0.02 -2.45; Ni -1.95 1.16 -1.05; Ni 2.02 1.15 -1.03; Ni 0.01 -2.32 -1.03; Al 2.02 1.14 1.41; Al 0.00 -2.33 1.40; Al -2.08 1.11 1.38; Al -2.01 -1.16 -1.71; Al 0.02 2.31 -1.76; Al 2.02 -1.17 -1.74"}, "path": {"about": "Energies here are r²SCAN's with the quicker settings, over form A, which is the lowest with the final ones. These hops can be repeated without end, and each round advances the guest by 2.0 Å along [0 1 0] on average.", "forms": {"A": {"energy, eV": 0.0, "form": "The guest is on a site of Al, 0.05 Å from its centre. Empty site: Al (2.8 Å from the guest)."}, "B": {"energy, eV": 0.05, "form": "The guest is on a site of Al, 0.15 Å from its centre. Empty site: Al (2.6 Å from the guest)."}, "C": {"energy, eV": 0.11, "form": "The guest is on a site of Al, 0.04 Å from its centre. Empty site: Al (4.0 Å from the guest)."}, "D": {"energy, eV": 0.11, "form": "The guest is on a site of Al, 0.02 Å from its centre. Empty site: Al (4.8 Å from the guest)."}}, "hops": [{"from": "B", "to": "C", "in which": "an atom of Al moves 2.43 Å", "top, eV": 0.76}, {"from": "C", "to": "D", "in which": "an atom of Al moves 2.41 Å", "top, eV": 0.78}, {"from": "D", "to": "C", "in which": "an atom of Al moves 2.41 Å", "top, eV": 0.78}, {"from": "C", "to": "B", "in which": "an atom of Al moves 2.43 Å", "top, eV": 0.76}, {"from": "B", "to": "B", "in which": "the guest moves 2.42 Å", "top, eV": 0.57}]}, "notes_on_the_results": {"doubts": ["A host atom's hop limits the path, and atoms can take wrong sites well under its top. Cycles with two host atoms on wrong sites weren't tried, so the barrier is an upper bound."]}, "run_times": ["r²SCAN relaxation of the perfect supercell, in our DFT code (90 atoms): 26 s on 16 vCPUs (AMD EPYC).", "r²SCAN single points at the full cutoff, on the fine mesh with a search for lower electronic states, and on the coarse mesh, in our DFT code, 11 runs (89 to 90 atoms): 24 to 30 s each on one H100.", "single points in PBEsol, RPBE, optB86b-vdW, in our DFT code, 4 runs (89 to 90 atoms): 9 to 37 s each on one H100.", "relaxations of a reference crystal or molecule in each functional, in our DFT code, 8 runs (1 to 8 atoms): 6 to 79 s each on 8 vCPUs (AMD EPYC, Intel Xeon).", "a search for forms and paths with the learned potential PET-MAD-S 1.6, which only proposes structures (89 atoms): 884 s on 8 vCPUs (AMD EPYC).", "a stretch of the search for the lowest path, which is many r²SCAN relaxations and elastic bands, in our DFT code (89 atoms): 80 s on one H100.", "a search for single sites' forms with the learned potential PET-MAD-S 1.6, which only proposes structures, 2 runs (89 to 90 atoms): 112 to 449 s each on 4 vCPUs (AMD EPYC, Intel Xeon).", "r²SCAN relaxations of one site, in our DFT code, 2 runs (89 to 90 atoms): 61 to 208 s each on 8 vCPUs (AMD EPYC, AMD EPYC 9755)."]}